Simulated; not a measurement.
{"film": "amorphous Ga₂O₃", "defect": "one F in place of an O", "series": "F atoms in place of O in amorphous Ga₂O₃, from site to site", "method": "Plane-wave PAW DFT in our DFT code, at the one k-point (¼, ¼, ¼) and at the film's own fixed lattice. r²SCAN found the structures, with the middle of a smooth cutoff at 330 eV in the searches and then at 540 eV. HSE06, DD-PBE0 and HISS are single points at those structures, at 510 eV. DD-PBE0 has 1/ε∞ = 0.307 of exact exchange, by the film's calculated ε∞, and HISS is a double range-separated hybrid. An even number of electrons was relaxed without spin, and then tested for a lower magnetic state in r²SCAN, but not in the hybrids. \"HSE06, relaxed\" is no single point, but has each structure converged again in HSE06. At each charge DFT relaxed starting structures about the site. Where a first round of those gave a form of the wanted sort, with an even number of electrons, a learned potential proposed more. The lowest form of that sort was taken, which needn't be the lowest in the cell. Where hops were searched, it then settled, step by step, into any lower minimum that it reaches with its charge kept, either over less than 0.2 eV or, if that minimum is no hop away, by a way no higher than its lowest hop. The film wasn't annealed about it. At +1 it's the ion F⁻ at the chosen O's site, or within 2.5 Å of it. At −1, r²SCAN searched for a form that traps two further electrons on metals, of which one lies within 4.2 Å of that site or of the ion. Where there is none, or the level (+1/−1) lies over the conduction edge, it's a shallow donor as far as this search shows, and any such trap is at most metastable. Its starts had the ion at or beside its site, so that form and level are for an ion that has had no time to diffuse away. Parting into a neutral vacancy and a distant ion is often lower, and is estimated apart, where both were calculated. That adds the vacancy's formation energy to that of the added ion that is its cell's lowest in r²SCAN, with no interaction or barrier. Charge 0 wasn't searched, since all three traps of one electron that we tested gave it to the band in a larger cell. A formation energy has the Fermi level at the same method's conduction edge, counts F from ½F₂ and O from ½O₂ at rest, and has Kumagai and Oba's correction for a charge's images. A level (q/q′) is the Fermi level at which those charges' lowest forms tie. Unless they say otherwise, levels are counted from the same method's conduction edge in the perfect cell, with its atoms at rest, so a positive one is in the band. The valence edge is that cell's highest filled level, and a level under it means that the holes would rather be in the band. Two charges' forms may lie at different places, and what is calculated from both then includes the energy of that move. The edges are from a 2×2×2 mesh through Γ. Electrons that spread over more than a quarter of the atoms are the band's, and give no value. Atoms' charges and spins, lengths and harmonic wavenumbers are r²SCAN's, the last with all but the defect's own atoms held. A free energy adds the ideal gases, those atoms' modes and an O₂'s spin states, less the chosen O's three modes for each O of the film that those atoms include or replace, and no other change in the film's vibrations or edges. To see whether the glass itself had relaxed, each of r²SCAN's forms was undone and relaxed, which can miss a gain. A form one hop away wasn't, and may include one. It's the end of a hop that was recorded, and others may end lower. In, Ga and Zn count as bonded to O, F or N within 2.65, 2.35 and 2.5 Å, and to Cl within 0.35 more. Two anions are bonded within 2.1 Å, or 2.3 with Cl. A metal's count of O leaves out an added O₂. Its bond to O is broken or made if it passes that length by 0.15 Å on both sides. Coordinates are in Å from the middle of the defect's anions, or from the O that has most of a lone hole, as are a form's distances to the chosen site and to other forms. The film's change leaves out any atom that is added or taken out, with its bonds.", "film's_making": "The film is modelled by 8 cubic, periodic and stoichiometric cells of 180 atoms, with no surface and no hydrogen of their own. A learned potential cooled each from a melt, at 10 K/ps from 1,900 to 700 K, at no pressure. r²SCAN relaxed the cells to zero pressure, though a cube keeps a shear stress of about 1 GPa, and aged them: it put a vacancy (neutral, and +2) or a proton at each O, or a hydride beside each metal atom, relaxed, undid that and relaxed again, and kept any form that was over 0.04 eV lower with no O–O or metal–metal bond. A wider search can still find lower ones. A sputtered or ALD film isn't made so, and its structure may differ.", "known_errors": "At 30 sites of ten such defects in three compositions, r²SCAN's search was repeated with up to twice the starts and other random shakes. Of their 55 forms, 51 kept their energy within 0.05 eV. The other four differed by 0.3 to 0.5 eV (20 to 35% of r²SCAN's mean gap), two each way, so a search can miss a lower form. The two that fell were among the five traps beside F or Cl, so the level (+1/−1) may well be too high, there by 0.15 eV. In cells four times as large, relaxed again in r²SCAN at the lower cutoff and with no new search, 55 formation energies moved by 0.13 eV, and 39 levels by 0.12 (root mean squares; both about 9% of that gap). Those of charged added O, of two holes and of two trapped electrons moved by up to 0.5. At the same structures, 16 r²SCAN levels differed in VASP by 0.04 eV, and 47 formation energies by 0.08 (root mean squares; 3 and 6% of that gap). From each method's conduction edge, 27 two-electron levels of added O, and of N, F or Cl in an O's place, lay on average 0.60 eV higher in r²SCAN than in the RPA with G₀W₀'s edge, and 0.42 higher in HSE06 (20 and 14% of G₀W₀'s gap). DD-PBE0's and HISS's differed from the RPA's by 2 and 4% of it (root mean squares).", "lab_check": "No energy or level of this defect in an amorphous film was compared with a measurement, so those and their trends with composition are unchecked. In crystals, the enthalpies of making ZnF₂ and GaF₃ from their metals' oxides and F₂, with O₂ given off, were compared with measured ones, at 298 K and with r²SCAN's harmonic modes. HSE06's were 2.5% off (0.05 eV for each F; a root mean square), within our bar of 0.2 eV, r²SCAN's and DD-PBE0's 3%, and HISS's 6%. In crystalline In₂O₃ and ZnO, r²SCAN's search found no form that traps further electrons. That agrees with measured films of In₂O₃ and (Mg,Zn)O, in which F is a shallow donor, though most of their F gives no carrier. HSE06's gap of amorphous InGaZnO₄ is 21% under measured ones, and DD-PBE0's and HISS's are 8 to 9% over.", "cell": {"atoms": "Ga72 O108", "side_Å": 12.8, "film's_density_g/cm³": 5.26}, "site": "cell 7, site 166 (Ga3), an O that was chosen at random, apart from its cell's others", "that_O_in_the_perfect_film": {"its_metals_(and_how_many_O_each_has)": "Ga at 1.82 Å (4 O), Ga at 1.84 Å (4 O), Ga at 1.89 Å (5 O)", "Bader_charge_e": -1.33, "electron's_potential_energy_over_the_mean_at_O_eV": -0.24, "atoms_within_3.5_Å_of_it_xyz": "O 0.00 0.00 0.00; Ga 0.66 -0.12 1.69; Ga -1.74 0.59 -0.15; Ga 0.96 -0.38 -1.58; O -0.16 1.22 -2.25; O 1.54 -2.07 -0.88; O -2.45 -0.29 1.29; O 2.44 -0.40 1.47; O -2.30 -0.15 -1.75; O -0.22 -1.44 2.57; O 0.68 1.58 2.42; O 2.42 0.85 -1.64; O -1.62 -2.66 0.20; Ga 0.06 -3.12 -0.36; O -2.12 2.43 -0.12; Ga 1.30 2.33 -2.07; Ga -1.94 -2.09 1.97"}, "cell's_gap_eV": {"r²SCAN": 2.29, "HSE06": 3.44, "DD-PBE0": 4.74, "HISS": 4.49, "HSE06, relaxed": 3.46}, "calculated_static_permittivity_in_the_correction": 11.1, "charges": [{"charge": "+1", "starting_structures": "23, of which 1 went to another place or bonding", "it_is": "a fluoride ion", "its_anions": [{"atom": "F", "its_metals_(and_how_many_O_each_has)": "Ga at 1.94 Å (3 O), Ga at 1.97 Å (3 O), Ga at 2.22 Å (4 O)", "Bader_charge_e": -0.79}], "from_the_chosen_site_Å": 0.2, "film's_change": {"furthest_move": "O by 0.41 Å"}, "atoms_within_3.5_Å_xyz": "F 0.00 0.00 0.00; Ga -1.85 0.52 -0.26; Ga 0.74 -0.17 1.82; Ga 1.05 -0.51 -1.89; O -0.10 1.01 -2.32; O -2.43 -0.39 1.17; O 2.40 -0.55 1.22; O 1.49 -2.12 -1.07; O 0.69 1.57 2.32; O -0.24 -1.55 2.43; O -2.26 -0.28 -1.86; O 2.46 0.74 -1.80; O -2.09 2.35 -0.30; O -1.61 -2.72 0.02; Ga 0.05 -3.22 -0.54; Ga 1.34 2.22 -2.19; Ga -1.95 -2.23 1.82", "its_own_atoms'_wavenumbers_cm⁻¹": [446, 336, 182], "formation_energy_eV": {"r²SCAN": 0.41, "HSE06": 0.7, "DD-PBE0": 1.23, "HISS": 1.18, "HSE06, relaxed": 0.72}, "of_which_the_images'_correction_in_r²SCAN_eV": 0.13, "to_add_for_a_free_energy_eV": {"against": "1 bar of F₂ and 0.2 bar of O₂", "100 °C": -0.07, "400 °C": -0.13}}, {"charge": "−1", "starting_structures": "48, of which 19 shared their charge with a band, or had no bond to hold it", "it_is": "a fluoride ion, with two electrons trapped near it", "its_anions": [{"atom": "F", "its_metals_(and_how_many_O_each_has)": "Ga at 1.96 Å (5 O), Ga at 1.99 Å (4 O)", "Bader_charge_e": -0.8}], "trapped_electrons": {"of_the_highest_filled_level": "Ga with 3 O has 21% (and gains 0.70 e), Ga with 3 O has 17% (and gains 0.54 e)", "closest_of_those_metals": "Ga–Ga at 2.49 Å, against 3.11 in the perfect film"}, "from_the_chosen_site_Å": 2.47, "film's_change": {"furthest_move": "O by 0.54 Å", "move_over_0.5_Å": "1 O", "bonds_made": "1 Ga–O"}, "atoms_within_3.5_Å_xyz": "F 0.00 0.00 0.00; Ga 0.19 -0.95 -1.70; Ga 1.78 0.88 0.02; O 0.51 -2.35 -0.30; O -1.73 1.66 0.36; Ga 0.87 -1.76 1.46; O 1.76 0.14 -1.70; O 0.69 2.48 -0.26; O -0.78 -1.32 2.12; O 2.36 -0.67 0.96; O -0.78 0.73 -2.57; Ga -0.83 2.33 -1.41; Ga -0.74 2.01 1.92; Ga -2.92 0.26 0.18; O -1.49 -1.73 -2.20; O -2.84 -1.62 0.18", "its_own_atoms'_wavenumbers_cm⁻¹": [445, 366, 267], "trapped_electrons'_Kohn–Sham_level_from_the_conduction_edge_eV": {"r²SCAN": -1.6, "HSE06": -2.38, "DD-PBE0": -3.54, "HISS": -3.09, "HSE06, relaxed": -2.38}, "formation_energy_eV": {"r²SCAN": 0.8, "HSE06": 0.67, "DD-PBE0": 0.19, "HISS": 0.52, "HSE06, relaxed": 0.65}, "of_which_the_images'_correction_in_r²SCAN_eV": 0.1, "to_add_for_a_free_energy_eV": {"against": "1 bar of F₂ and 0.2 bar of O₂", "100 °C": -0.06}}], "between_the_charges'_forms_in_r²SCAN_Å": {"+1 and −1": 2.7}, "levels_from_the_conduction_edge_eV": {"(+1/−1)": {"r²SCAN": 0.2, "HSE06": -0.01, "DD-PBE0": -0.52, "HISS": -0.33, "HSE06, relaxed": -0.04}}, "stablest_of_these_charges_at_the_conduction_edge,_before_any_hop": {"r²SCAN": "+1", "HSE06": "−1", "DD-PBE0": "−1", "HISS": "−1", "HSE06, relaxed": "−1"}, "those_methods_agree_on_it": false, "formation_energy_of_this_site's_bare_vacancy,_before_any_settling_elsewhere,_by_charge_eV": {"+2": {"r²SCAN": 5.06, "HSE06": 5.39, "DD-PBE0": 6.56, "HISS": 6.58, "HSE06, relaxed": 5.42}, "0": {"r²SCAN": 4.2, "HSE06": 4.1, "DD-PBE0": 4.27, "HISS": 4.68, "HSE06, relaxed": 4.09}}, "energy_of_filling_it_from_½F₂,_with_electrons_at_the_conduction_edge_eV": {"from charge 0 to +1": {"r²SCAN": -3.8, "HSE06": -3.4, "DD-PBE0": -3.04, "HISS": -3.5, "HSE06, relaxed": -3.38}, "from charge +2 to +1": {"r²SCAN": -4.65, "HSE06": -4.69, "DD-PBE0": -5.33, "HISS": -5.4, "HSE06, relaxed": -4.7}}, "if_it_parts_into_that_vacancy_and_a_distant_ion": {"added_ions_compared_in_this_cell": 2, "formation_energy_of_the_lowest_at_−1_eV": {"r²SCAN": -3.7, "HSE06": -3.71, "DD-PBE0": -4.32, "HISS": -4.32, "HSE06, relaxed": -3.73}, "its_sum_with_the_neutral_vacancy's_eV": {"r²SCAN": 0.51, "HSE06": 0.39, "DD-PBE0": -0.05, "HISS": 0.36, "HSE06, relaxed": 0.37}, "that_sum_over_the_searched_form_at_−1_eV": {"r²SCAN": -0.3, "HSE06": -0.28, "DD-PBE0": -0.24, "HISS": -0.17, "HSE06, relaxed": -0.28}, "level_(+1/−1)_with_that_sum,_from_the_conduction_edge_eV": {"r²SCAN": 0.05, "HSE06": -0.16, "DD-PBE0": -0.64, "HISS": -0.41, "HSE06, relaxed": -0.18}}, "notes": ["At charge −1 the ion lies 2.5 Å from its site, so that form may be better seen as an added ion near a neutral vacancy.", "In r²SCAN it's a shallow donor here, unless the ion can leave its site behind, and this form at −1 is at most metastable."], "note_on_the_runs": "A run of rough relaxations has up to four, with the time of all and the steps of the longest.", "run_times": ["rough r²SCAN relaxations of a search, in our DFT code, 23 runs (180 atoms): 107 to 2,976 s each on 4 vCPUs (AMD EPYC, Intel Xeon).", "relaxations with a learned potential, and not DFT (180 atoms): 7 s on one shared H100.", "r²SCAN relaxation and single point, in our DFT code, 2 runs (180 atoms): 480 to 750 s each on 8 vCPUs (Intel Xeon).", "single points in HSE06, DD-PBE0, HISS, with the search for lower states, in our DFT code (180 atoms): 40 s on one H100.", "HSE06 relaxation and single point, in our DFT code (180 atoms): 31 s on one H100.", "r²SCAN force constants by finite differences, in our DFT code, 3 runs (180 atoms): 198 to 475 s each on 8 vCPUs (AMD EPYC, Intel Xeon).", "single points in HSE06, DD-PBE0, HISS, with the search for lower states, in our DFT code (180 atoms): 714 s on 16 vCPUs (AMD EPYC).", "HSE06 relaxation and single point, in our DFT code (180 atoms): 399 s on 16 vCPUs (AMD EPYC).", "the molecule F₂ in each method, with its modes, in our DFT code (2 atoms): 117 s on 8 vCPUs (AMD EPYC).", "the molecule O₂ in each method, in our DFT code (2 atoms): 46 s on one H200.", "rough r²SCAN relaxations of a search, in our DFT code (180 atoms): 12 s on one H200.", "r²SCAN relaxation and single point, in our DFT code (180 atoms): 14 s on one H200.", "single points in HSE06, DD-PBE0, HISS, with the search for lower states, in our DFT code (180 atoms): 50 s on one H200.", "HSE06 relaxation and single point, in our DFT code (180 atoms): 19 s on one H200.", "single points in r²SCAN, HSE06, DD-PBE0, HISS, with the search for lower states, in our DFT code (180 atoms): 116 s on one H200.", "single points in HSE06, with the search for lower states, in our DFT code (180 atoms): 36 s on one H200."]}